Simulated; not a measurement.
{"formula": "Ti2S", "space_group": "Pnnm", "property": "lattice thermal conductivity", "of": {"temperature_K": 300}, "method": {"name": "the phonons' Boltzmann equation with three-phonon, four-phonon and isotope scattering but none by electrons, and wave-like tunnelling between branches, on forces from r²SCAN", "program": "The DFT code, phono3py 4.13 and FourPhonon 1.3, with our own scripts for the force constants", "known_error": "In our test on six metals, against the lattice's part in published calculations that have the electrons' scattering, three came within 15% and three were about 2 to 4 times too high, and four carbides and nitrides that we checked for their high values were 4 to 9 times too high."}, "notes": ["The conductivity is a mean over directions, for the perfect lattice as it is at 0 K, whether or not that survives to this temperature.", "The force constants were fitted to the forces in 40 randomly displaced supercells, without the long-range forces of Born charges, which need a gap.", "In r²SCAN the crystal has no gap, or one of under 0.1 eV. Heat that electrons carry, which is most of a good metal's, is left out, and so is their scattering of phonons. In our test, InAs, InSb and black phosphorus, whose calculated gaps are under 0.1 eV, came within 13% of their measured conductivities. Cu, TiC and θ-TaN came within 15% of the lattice's part in published calculations that have that scattering, but W was 4 times as high. Al was about 2 to 3.5 times as high as published even without it. TiN, HfN, TaC and NbC, which were checked for their high values, were 4 to 9 times as high as published lattice parts.", "The strongest bonds set the cubic forces' share, which says little of a loosely held atom.", "The carriers' medians are weighted by the heat that each mode carries, and that of the free path needn't be the product of the other two. These medians follow whichever modes still carry the heat, so more scattering can raise them.", "The carriers' speed along a direction is only its part that way, and the figures that name no direction are of the mean.", "Branches are counted from the lowest at each wavevector.", "The phonons' mesh has 117 wavevectors, and a listed mode's share of the heat is that of all its equivalent wavevectors together. The modes nearest Γ also stand for the longer waves that the mesh misses, so their shares, and those of the lowest frequencies, depend on the mesh.", "Tunnelling between branches is in the conductivity, and is left out of the shares of the heat and of the medians.", "The grains' walls are taken to scatter every phonon. The values by axis within one grain have the bulk crystal's tunnelling.", "An element's sites are numbered in the order in which the structure lists them.", "The heat capacity and the diffusivity too are the vibrations' alone.", "The supercells' electrons are smeared by 0.2 eV, which weakens any anomaly that comes from the Fermi surface.", "Wavevectors q are in the reciprocal axes of the conventional cell."], "caution": "The crystal's structure or ground state is in some doubt; see the notes after the results.", "values": {"conductivity_W_per_m_K": 11, "conductivity_by_axis_W_per_m_K": {"a": 8.0, "b": 7.3, "c": 18}, "isotopically_pure_conductivity_W_per_m_K": 12, "conductivity_in_100_nm_grains_W_per_m_K": 7.5, "conductivity_by_axis_within_one_100_nm_grain_W_per_m_K": {"a": 5.2, "b": 5.0, "c": 12}, "frequency_below_which_heat_is_carried_in_100_nm_grains_cm-1": {"50%": 130, "90%": 211}, "percent_of_heat_by_the_lowest_three_branches_in_100_nm_grains": 31, "lattice_thermal_diffusivity_mm2_per_s": 4.5, "isochoric_heat_capacity_MJ_per_m3_K": 2.47, "heat_carriers": {"median_free_path_nm": 41, "median_speed_km_per_s": 3.8, "median_lifetime_ps": 9.9, "percent_of_heat_capacity_that_carries_half_the_heat": 1.5}, "heat_carriers_along_the_best_direction": {"median_speed_km_per_s": 2.8, "median_lifetime_ps": 9.1, "percent_of_heat_capacity_that_carries_half_the_heat": 1.5}, "heat_carriers_along_the_worst_direction": {"median_speed_km_per_s": 2.7, "median_lifetime_ps": 11, "percent_of_heat_capacity_that_carries_half_the_heat": 0.49}, "frequency_below_which_heat_is_carried_cm-1": {"50%": 105, "90%": 195}, "percent_of_heat_by_frequency_cm-1": {"0 to 50": 10, "50 to 75": 20, "75 to 100": 17, "100 to 125": 11, "125 to 150": 13, "150 to 175": 11, "175 to 200": 8, "200 to 225": 4, "225 to 250": 3, "over 250": 3}, "percent_of_heat_by_branch": {"1": 15, "2": 15, "3": 10, "4": 8, "5": 9, "6": 5, "7 to 108": 38}, "modes_that_carry_the_most_heat": [{"branch": 3, "at": "q = (0, 0, 1/13)", "equivalent_wavevectors": 2, "frequency_cm-1": 57, "speed_km_per_s": 7.2, "lifetime_ps": 50, "percent_of_heat": 5.1}, {"branch": 5, "at": "q = (1/3, 0, 1/13)", "equivalent_wavevectors": 4, "frequency_cm-1": 94, "speed_km_per_s": 6.5, "lifetime_ps": 16, "percent_of_heat": 2.9}, {"branch": 5, "at": "q = (0, 1/3, 1/13)", "equivalent_wavevectors": 4, "frequency_cm-1": 87, "speed_km_per_s": 7.5, "lifetime_ps": 13, "percent_of_heat": 2.7}, {"branch": 2, "at": "q = (1/3, 1/3, 1/13)", "equivalent_wavevectors": 8, "frequency_cm-1": 68, "speed_km_per_s": 4.4, "lifetime_ps": 16, "percent_of_heat": 2.3}, {"branch": 2, "at": "q = (1/3, 0, 1/13)", "equivalent_wavevectors": 4, "frequency_cm-1": 53, "speed_km_per_s": 4.2, "lifetime_ps": 28, "percent_of_heat": 2.1}, {"branch": 4, "at": "q = (1/3, 0, 0)", "equivalent_wavevectors": 2, "frequency_cm-1": 75, "speed_km_per_s": 6.4, "lifetime_ps": 18, "percent_of_heat": 2.1}, {"branch": 1, "at": "q = (0, 1/3, 1/13)", "equivalent_wavevectors": 4, "frequency_cm-1": 44, "speed_km_per_s": 3.9, "lifetime_ps": 33, "percent_of_heat": 1.9}, {"branch": 1, "at": "q = (1/3, 1/3, 1/13)", "equivalent_wavevectors": 8, "frequency_cm-1": 58, "speed_km_per_s": 3.9, "lifetime_ps": 16, "percent_of_heat": 1.9}], "heat_capacity_weighted_anharmonic_linewidth_percent_of_frequency": 0.41, "cubic_forces_at_classical_thermal_displacements_percent_of_harmonic": 14, "four_phonon_percent_of_heat_carrying_phonons_scattering": 5, "tunnelling_percent_of_conductivity": 4}, "structure": {"cell": {"a": 11.334, "b": 13.992, "c": 3.315}, "sites": [["Ti", "4g", 0.0301, 0.1105, 0], ["Ti", "4g", 0.0893, 0.5793, 0], ["Ti", "4g", 0.3103, 0.7086, 0], ["Ti", "4g", 0.3473, 0.48, 0], ["Ti", "4g", 0.3813, 0.9224, 0], ["Ti", "4g", 0.4113, 0.2433, 0], ["S", "4g", 0.0663, 0.2939, 0], ["S", "4g", 0.1857, 0.8509, 0], ["S", "4g", 0.2541, 0.0889, 0]], "relaxed_in": "r²SCAN", "starting_structure": "a measured one from the Crystallography Open Database"}, "ground_state": {"method": "r²SCAN", "program": "dft", "energy_above_hull_meV_per_atom": 0, "magnetic_order": "none"}, "notes_on_the_results": {"notes": ["The conductivity would be 6% higher without four-phonon scattering, and 2% lower in the relaxation-time approximation.", "Our own correction for the longest sound waves, which phono3py's mesh samples poorly, gives 13% of the conductivity.", "Tunnelling isn't calculated again for the mean values without four-phonon scattering, with one isotope of each element and in grains, but is held at 0.48 W/(m K).", "By the fitted force constants, the lowest optical mode at Γ is 73 cm⁻¹, moving the atoms mostly along a, with 73% of its kinetic energy on Ti (26% on Ti6 and 22% on Ti3) and 27% on S (14% on S1); and the lowest mode of the waves that double the cell, at q = (0, 1/2, 0), is 44 cm⁻¹, moving the atoms mostly along a, with 75% of its kinetic energy on Ti (15% on Ti6 and 15% on Ti3) and 25% on S.", "A separate calculation of its harmonic spectrum, by frozen waves, found no imaginary mode at its own wavevectors.", "The remaining notes are on the crystal's structure and ground state.", "Learned potentials relaxed some other structures of this formula and put them higher, and DFT didn't calculate them, so one may still be lower."]}, "run_times": {"this_property": ["Drawing of randomly displaced supercells: 3 s on 4 vCPUs (Intel Xeon).", "r²SCAN single point, 44 runs: from 96 s (108 atoms, 16 k-points) to 6.4 min (180 atoms, 18 k-points) on 16 vCPUs (AMD EPYC), summing to 2.4 h.", "phono3py and FourPhonon, phonon Boltzmann transport with three-phonon scattering and randomly sampled four-phonon processes, after a fit of force constants to given forces (36 atoms, 117 three-phonon q-points): 9.0 min on 16 vCPUs (AMD EPYC).", "Together these used 41 vCPU-hours."]}}